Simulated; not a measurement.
{"formula": "BaInGaF6", "space_group": "P3m1", "property": "point defect", "of": {"defect": "Si on Ga's site"}, "method": {"name": "HSE06 supercell at one k-point, with the atoms held where r²SCAN left them after a search in PBEsol, and corrected for its size", "program": "VASP 6.6.1, with our DFT code for the band gap and the permittivities, and pydefect 0.10.1 for the correction"}, "notes": ["Charges from +1 to −1 were calculated, in a supercell of 54 atoms whose images lie 9.9 Å apart. There, at one mean-value k-point, away from Γ, VASP relaxed eleven defect structures with PBEsol, and then, with r²SCAN, the best at each charge that the defect held. A relaxation stops, often at its first step in the second functional, once it is predicted to gain under 4 meV more in the first or 8 meV in the second, and that gain is counted. One that runs out of steps may have up to 50 meV left. The size correction (after Kumagai and Oba) uses a static permittivity of 19 to 29 by axis.", "Only the nearest neighbours are listed, so longer bonds may be left out.", "The remaining notes are on the crystal's structure and ground state.", "The gap of a halide in r²SCAN is typically 25 to 35% too narrow, by our tests."], "caution": "Some of these results are doubtful; see the notes after them.", "structure": {"cell": {"a": 5.736, "c": 4.709}, "sites": [["Ba", "1a", 0, 0, 0], ["In", "1b", "1/3", "2/3", 0.4682], ["Ga", "1c", "2/3", "1/3", 0.6732], ["F", "3d", 0.5093, 0.4907, 0.9032], ["F", "3d", 0.8302, 0.1698, 0.4653]], "relaxed_in": "r²SCAN", "starting_structure": "a calculated one from the Alexandria database"}, "values": {"host_band_gap_eV": 4.81, "stable_charges": [1, 0, -1], "transition_levels": [{"charges": "+1/0", "above_valence_band_eV": 3.98, "below_conduction_band_eV": 0.84}, {"charges": "0/-1", "above_valence_band_eV": 4.02, "below_conduction_band_eV": 0.79}]}, "ground_state": {"method": "r²SCAN", "program": "our DFT code", "energy_above_hull_meV_per_atom": 43, "magnetic_order": "none"}, "notes_on_the_results": {"notes": ["VASP then ran HSE06 on three of the defect's structures and on the perfect cell, with the atoms held. Those are the states that were stable in r²SCAN or might become so, and the hybrid hasn't tested any other charge. The valence-band top is the perfect cell's highest level, moved by r²SCAN's step from its k-point to the true top, and the gap of 4.8 eV is HSE06's by our DFT code.", "As the Fermi level rises through the gap, the defect's charge goes from +1 to 0, then −1. (+1/0) lies 3.98 eV above the valence-band top and 0.84 eV below the conduction-band bottom. (0/−1) lies 4.02 eV above the valence-band top and 0.79 eV below the conduction-band bottom.", "Counting from the valence-band top, the study from r²SCAN's energies, in the same gap, has (+1/0) at 3.89 eV; (0/−1) at 4.00 eV.", "At a charge of +1, it has 6 F at 1.70 Å, where Ga had 6 F at 1.90 Å. At a charge of 0, with one unpaired electron and 57% of the atoms' spin on one Ga, it has 6 F at 1.70 Å, where Ga had 6 F at 1.90 Å. At a charge of −1, it has 3 F at 1.70 to 1.74 Å, where Ga had 6 F at 1.90 Å (of which 3 F are now 2.34 to 2.75 Å away), and 2 F atoms have moved 0.7 to 0.9 Å away from the defect's site.", "The charge 0 is stable by only 0.02 eV, which is within this method's error, so it may not be stable at all. In the study in r²SCAN, the last electron at a charge of −1 is bound hardly more deeply, if at all, than one that traps itself in the perfect crystal, which gains 1.30 eV with its self-interaction avoided. So it may belong or pass to the host, and that charge may not be stable. HSE06 often makes so wide a gap too narrow, by a few tenths of an eV or, in the widest, by over 2 eV, so levels may lie further from one edge or both than is given, and one just inside the true gap may be missed."], "on_the_method": {"known_error": "Twenty donors' levels were 0.13 eV from measured ones on average, but the eight deeper than 0.1 eV were 0.3 off and the worst 1.2."}}, "run_times": {"this_property": ["Our DFT code, r²SCAN single point (9 atoms, 80 k-points): 8 s on 4 vCPUs (Intel Xeon).", "Our DFT code, HSE06 single point (9 atoms, 48 k-points): 15 s on 16 vCPUs (Intel Xeon).", "Our DFT code, r²SCAN single point with band energies (9 atoms, 150 k-points, bands at 4 k-points): 9 s on 4 vCPUs (Intel Xeon).", "Our DFT code, r²SCAN DFPT Γ-point phonons, permittivity and Born charges with their ground state (9 atoms, 80 k-points, further k-points of its own for the field's response): 34 s on 16 vCPUs (Intel Xeon).", "pydefect, finite-size charge corrections, 12 runs: 2 to 3 s each on 4 vCPUs, summing to 28 s.", "Its runs, timed or not, include those on the perfect crystal, and the semilocal search for the defect's structures."]}}